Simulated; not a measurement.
{"material": "amorphous Y₆₆Ti₂₃Si₁₁ oxide", "family": "amorphous high-κ oxides", "design": {"base": "Y", "second": "Ti", "second_percent": 23, "third": "Si", "third_percent": 11, "fourth": null, "fourth_percent": 0, "nitrogen": 0}, "nominal_atomic_percent": {"O": 62.55, "Si": 4.12, "Ti": 8.61, "Y": 24.72}, "method": "The learned potential PET-MAD-S 1.6 cooled 6 melts of about 97 atoms (starting temperature 3700 to 4400 K) at 81 to 96 K/ps, with its pressure corrected to DFT's, to 45% of their starting temperature, and then to 300 K in a few ps. r²SCAN+rVV10 then relaxed each glass's atoms and volume at 0 K. Springs kept the hot anions from pairing. So fast a quench leaves more disorder than a real glass has, and the composition may really crystallise or unmix. VASP then calculated the cells in r²SCAN+rVV10 at one k-point, without spin. A cell counts as relaxed if no force is over 0.15 eV/Å. A learned potential proposes how the ions follow a strain or a field, and directions in which it slides are pinned. That can leave one cell's modulus a fifth too high. The moduli are Voigt's averages, an upper bound. Neighbours are counted within 1.32 times the cation's usual distance to its three nearest anions, and their means are over the cations. The mean bond length averages each kind of bond's median. The formation energy is from the elements' crystals and molecules, whose runs had their own cutoff and k-meshes, with no correction. The electrons' responses are plain r²SCAN's. The spectrum is of independent electrons on a finer mesh, with the empty bands raised by HSE06's shift. Tauc's line is fitted where α is 30,000 to 200,000 per cm, and no gap is given where it ends well below the cells' lowest transitions. The index is at 633 nm, from ε∞ in a finite field, with that spectrum's dispersion.", "check_against_measurements": {"summary": "Against measurements on dense films and bulk glasses of oxides and oxynitrides, this method's mean error, and its root-mean-square error in a change, were: density 1% low and 5% (45 cases); Young's modulus 18% low and 21% (29 cases); index 1% high and 3% (34 cases); dielectric constant κ 3% low and 37% (76 cases); Tauc gap 13% low and 23% (31 cases, and 1 with no value). Over amorphous materials of all sorts, they were 1% high and 2% for 50 bond lengths, and 1% high and 13% for 53 coordination numbers. No formation energy or thermal conductivity was compared.", "properties": {"density": {"bar": "met", "least_change_taken_as_resolved": "12%"}, "Young's modulus": {"bar": "missed, with an error in a change of 21% (23% among films), against a bar of 11% and 64% for predicting no change", "least_change_taken_as_resolved": "26%"}, "refractive index": {"bar": "missed, with an error in a change of 4.1% among films, against a bar of 3.5% and 19% for predicting no change", "least_change_taken_as_resolved": "7%"}, "dielectric constant κ": {"bar": "missed, with an error in a change of 37% (45% among films), against a bar of 15% and 90% for predicting no change", "least_change_taken_as_resolved": "57%"}, "Tauc gap": {"bar": "missed, with an error in a change of 23%, against a bar of 9% and 39% for predicting no change", "least_change_taken_as_resolved": "26%"}, "mean bond length": {"bar": "missed, with an error in a change of 2.7% among films, against a bar of 2% and 22% for predicting no change", "least_change_taken_as_resolved": "4%"}, "mean coordination number": {"bar": "missed, with an error in a change of 13% (15% among films), against a bar of 10% and 69% for predicting no change", "least_change_taken_as_resolved": "17%"}}}, "density_g_per_cm3": {"mean": 4.698, "standard_error": 0.055, "cells": 6}, "youngs_modulus_gpa": {"mean": 109.336, "standard_error": 5.763, "cells": 6}, "refractive_index": {"mean": 2.012, "standard_error": 0.015, "cells": 4}, "static_dielectric_constant": {"mean": 18.864, "standard_error": 1.064, "cells": 4}, "tauc_gap_ev": {"mean": 4.585, "standard_error": 0.089, "cells": 4}, "mean_coordination": {"mean": 6.06, "standard_error": 0.046, "cells": 6}, "mean_bond_length_angstrom": {"mean": 2.18, "standard_error": 0.004, "cells": 6}, "formation_energy_ev_per_atom": {"mean": -3.657, "standard_error": 0.007, "cells": 6}, "reuss_lower_bound_on_youngs_modulus_gpa": 98.35, "neighbours": {"O": {"Si": {"number": 0.264, "median_distance_angstrom": 1.635}, "Ti": {"number": 0.731, "median_distance_angstrom": 1.906}, "Y": {"number": 2.635, "median_distance_angstrom": 2.31}}, "Si": {"O": {"number": 4.0, "median_distance_angstrom": 1.635}}, "Ti": {"O": {"number": 5.32, "median_distance_angstrom": 1.906}}, "Y": {"O": {"number": 6.66, "median_distance_angstrom": 2.31}}}, "spectrum": {"note": "Near and below the gap it includes the defect states that so fast a quench leaves.", "photon_energy_ev": [3.6, 4.1, 4.6, 5.1, 5.6, 6.1, 6.6, 7.1, 7.6], "epsilon_2": [0.0, 0.002, 0.043, 0.406, 1.333, 2.181, 2.375, 2.679, 3.291]}, "notes_on_the_results": {"remarks": ["HSE06's highest filled and lowest empty levels at Γ, which may be a defect's, lie 4.52, 4.58, 4.09, 4.40 eV apart in the cells. It puts the six levels on each side of the gap 1.22 eV further apart, on average, than r²SCAN does.", "Tauc's line is fitted to the cells' mean r²SCAN spectrum of independent electrons, raised by that much, where α is 30,000 to 200,000 cm⁻¹. α first reaches 10,000 cm⁻¹ at 4.75 eV and 100,000 cm⁻¹ at 5.45 eV.", "The cells' own indices are 2.050, 2.020, 1.981, 1.998, and those cells' mean density is 4.663 g/cm³."]}, "run_times": ["melt and quench on the learned potential PET-MAD-S 1.6 (with VASP's single points, to correct its pressure), 6 runs (96 to 99 atoms): 4,141 to 8,368 s each on 4 vCPUs (AMD EPYC, Intel Xeon).", "r²SCAN+rVV10 relaxation in VASP, 6 runs (96 to 99 atoms): 220 to 1,738 s each on 16 vCPUs (AMD EPYC, Intel Xeon).", "r²SCAN response to a field in VASP, 4 runs (96 to 99 atoms): 1,074 to 2,203 s each on 16 vCPUs (AMD EPYC).", "r²SCAN+rVV10 force constants in VASP, 4 runs (96 to 99 atoms): 325 to 1,198 s each on 16 vCPUs (AMD EPYC).", "r²SCAN+rVV10 elastic constants in VASP, 6 runs (96 to 99 atoms): 727 to 1,375 s each on 16 vCPUs (AMD EPYC, Intel Xeon).", "HSE06 levels in VASP, 4 runs (96 to 99 atoms): 217 to 268 s each on 16 vCPUs (AMD EPYC, Intel Xeon).", "r²SCAN optical spectrum in VASP, 4 runs (96 to 99 atoms): 379 to 1,128 s each on 16 vCPUs (AMD EPYC, Intel Xeon)."]}